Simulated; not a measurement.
{"material": "amorphous WO₃", "defect": "interstitial Cu", "method": "These results are calculated by density functional theory, in the hybrid HSE06 unless a key names another functional. The film is modelled by 6 periodic cells, with no surface, which were chosen from 7 for a low energy and a wide gap. First the learned potential PET-MAD-S 1.6 quenched them from the melt at about 70 K/ps, with springs to keep hot anions from pairing. r²SCAN then aged each by keeping whichever of over 100 local disturbances lowered it, and r²SCAN+rVV10 relaxed it to zero stress. Plain r²SCAN then relaxed its atoms once more. Each site is a random hollow of a cell. The film only relaxes about the defect, and isn't melted or annealed with it, so an impurity that was there during growth may be bonded otherwise. The search can move the defect by a bond or more, and to another place at each charge. Our plane-wave PAW DFT code relaxed each charge at fixed volume and spin, first in r²SCAN (500 eV) from distorted starts and from the neighbouring charges' structures, and then in HSE06 (450 eV) from the best of those, at Γ. Spin–orbit coupling and zero-point motion are left out. Charged cells have Kumagai and Oba's correction, and vertical levels that of Gake et al., both in our own code, with the film's dielectric constants from perturbation theory in r²SCAN, at Γ in one to three of its cells.", "known_error": "In our tests, mostly on vacancies, H and main-group guests in oxides and nitrides, a site's thermodynamic level in HSE06 moved by 0.05 eV in VASP at the same structures (root mean square), by 0.2 in a cell four times as large, and by 0.2 with 60% more starts, which moved a mean of six sites by 0.1. Most hardly moved, and a few by 1 eV or more. Those starts moved HSE06's vertical levels by 0.4 eV, and formation energies in both HSE06 and r²SCAN by 0.2, apart from two sites in Si₃N₄. Where we compared them, HSE06's gaps of such cells lay from about 1.5 eV under measured ones (SiO₂ and AlN) to about 1 over (Nb₂O₅), so whether a level near an edge is in a real film's gap isn't settled.", "check_against_measurements": "In HSE06, eleven vertical levels in amorphous oxides were 0.9 eV from measured absorption, photoemission and detrapping energies (root mean square), which misses our bar of 0.6, though an absorption also has the attraction that these leave out. The error in a change was 1.2 eV, against 2.1 for predicting none. HSE06's thermodynamic levels in two silicate glasses failed against redox potentials in melts: under 80% of pairs were in order, and changes were worse than predicting none. A melt compensates each charge and these cells don't, and the errors follow the defect's charge, by about 1 eV for each unit.", "definitions": "A level is the Fermi level at which two relaxed charges are equal in energy, whatever barrier lies between them. A vertical level keeps the atoms of its first charge, and has no attraction between electron and hole. Each method's edges are its own highest filled and lowest empty levels of the same cell with nothing added. They can be tail states, and they and the film's own traps can lie on the miscoordinated atoms that a fast quench leaves. U is the level at which a charge gains an electron less that at which it loses one. It is given only at sites where every carrier is on or beside the defect, and the spin on the Cu changes in both steps with no bond between anions made or broken, so its mean needn't be the difference of the mean levels. A carrier counts as spread if under about half of it lies in a sphere of 15 atoms' volume. So small a cell can't hold a shallow, hydrogen-like state. A state with no unpaired electron is spin-restricted. Each method has its own state of each charge, which is the lowest that it found, except that one with a spread carrier has to be 0.7 eV lower to count, and one with a carrier trapped elsewhere 0.5 eV. Charges that weren't tried can be lower, as the film itself can trap further carriers. A bond is any contact within 0.45 Å of the covalent radii's sum that no third atom bridges at over 80°. Formation energies have the Fermi level at the method's own valence edge, and exchange atoms with fcc Cu. They leave out what the glass itself gained, where undoing the defect shows a gain. If the Cu held all the change, its formal valence would be the charge. An atom's spin or share is that in its Voronoi cell.", "charges_tried": ["+3", "+2", "+1", "0", "−1"], "site": "6 of 6", "place_angstrom": [1.31, 4.09, 9.91], "the_host_cells_atoms_by_number_of_bonds_in_r2scan": {"O": {"1": 21, "2": 57, "3": 3}, "W": {"4": 4, "5": 10, "6": 13}}, "structure_before_relaxing_made_from_the_r2scan_host": {"lattice_angstrom": [[12.818, -0.626, 0.386], [-0.634, 13.418, -0.146], [0.397, -0.143, 13.068]], "positions_angstrom": {"O1": [1.51, 5.16, 4.54], "O2": [4.55, 10.48, 3.05], "O3": [9.74, 9.79, 2.03], "O4": [10.99, 12.22, 1.37], "O5": [0.11, 6.34, 6.6], "O6": [12.67, 10.28, 1.4], "O7": [3.08, 13.55, 7.87], "O8": [0.74, 8.16, 2.77], "O9": [7.07, 10.0, 2.17], "O10": [9.64, 12.09, 12.38], "O11": [1.46, 9.26, 10.87], "O12": [0.06, 8.62, 5.39], "O13": [5.07, 10.85, 0.42], "O14": [7.03, 4.53, 1.47], "O15": [9.37, 3.43, 2.21], "O16": [4.3, 1.3, 5.7], "O17": [1.73, 8.74, 7.62], "O18": [1.25, 0.39, 7.02], "O19": [3.68, 3.66, 4.48], "O20": [5.0, 13.12, 2.47], "O21": [11.99, 0.79, 12.95], "O22": [4.02, 8.7, 11.58], "O23": [7.78, 6.25, 3.57], "O24": [12.68, 12.21, 3.57], "O25": [4.4, 11.35, 11.08], "O26": [12.05, 1.22, 8.35], "O27": [1.98, 10.83, 3.9], "O28": [2.11, 11.34, 6.67], "O29": [3.83, 9.26, 5.94], "O30": [6.47, 2.17, 0.2], "O31": [-1.19, 9.17, 7.66], "O32": [0.16, 3.59, 6.24], "O33": [1.64, 0.34, 9.79], "O34": [12.13, 8.07, 13.01], "O35": [10.97, 7.43, 2.47], "O36": [5.68, 8.25, 3.86], "O37": [4.65, 11.35, 7.49], "O38": [1.65, 1.95, 4.9], "O39": [4.26, 2.11, 2.54], "O40": [10.07, 9.41, 12.48], "O41": [11.84, 9.55, 3.78], "O42": [2.25, 11.33, 9.26], "O43": [6.48, 0.33, 7.08], "O44": [8.61, 3.79, -0.59], "O45": [3.12, 0.14, 3.64], "O46": [8.27, 9.63, 4.52], "O47": [7.62, 7.46, 6.26], "O48": [11.5, 10.67, 6.2], "O49": [10.76, 1.0, 2.56], "O50": [3.85, 9.32, 8.99], "O51": [3.88, 8.53, 1.45], "O52": [2.83, 11.77, 1.5], "O53": [11.77, -0.79, 10.61], "O54": [11.85, 0.47, 5.69], "O55": [2.2, 6.17, 1.03], "O56": [5.01, 5.5, 3.34], "O57": [4.21, 12.28, 4.95], "O58": [10.28, 10.19, 9.89], "O59": [10.66, 4.45, 6.4], "O60": [8.38, 12.39, 1.83], "O61": [3.65, 6.07, 6.01], "O62": [10.01, 11.61, 3.8], "O63": [8.9, 14.14, 9.65], "O64": [2.97, 7.12, 3.47], "O65": [6.19, 7.43, 1.42], "O66": [2.41, 10.97, 12.31], "O67": [12.0, 5.85, 4.47], "O68": [-0.27, 11.7, 8.21], "O69": [11.75, 3.27, 4.19], "O70": [9.22, 2.01, 4.72], "O71": [12.84, 6.61, 9.52], "O72": [7.07, 1.95, 2.59], "O73": [10.3, 7.69, 5.16], "O74": [7.84, -1.38, 4.37], "O75": [8.83, 7.29, 0.8], "O76": [4.69, 13.44, 13.09], "O77": [9.98, 12.03, 7.99], "O78": [1.44, 8.76, 0.42], "O79": [9.42, 1.2, 13.67], "O80": [9.31, 9.51, 7.31], "O81": [12.42, 10.51, 11.88], "W82": [10.42, 0.08, 0.76], "W83": [8.84, 8.55, 5.81], "W84": [10.17, 8.3, 1.12], "W85": [11.03, 10.37, 7.79], "W86": [3.24, 5.53, 4.47], "W87": [8.04, 2.96, 0.77], "W88": [10.68, 10.76, 11.52], "W89": [5.53, 9.05, 2.37], "W90": [1.42, 12.69, 8.39], "W91": [2.29, 7.68, 1.8], "W92": [10.35, 13.43, 9.11], "W93": [3.25, 9.88, 10.64], "W94": [4.38, 12.97, 6.67], "W95": [8.23, 11.22, 3.16], "W96": [5.67, 1.24, 1.8], "W97": [0.79, 9.82, 12.6], "W98": [4.19, 11.71, 12.94], "W99": [12.21, 4.47, 5.7], "W100": [10.27, 2.46, 3.47], "W101": [3.35, 1.84, 4.35], "W102": [12.07, 7.75, 4.24], "W103": [3.25, 11.8, 3.35], "W104": [0.23, 1.73, 6.3], "W105": [11.56, 11.19, 2.84], "W106": [6.52, 5.95, 2.47], "W107": [3.18, 10.04, 7.29], "W108": [0.15, 7.91, 7.59], "Cu109": [1.31, 4.09, 9.91]}}, "gap_in_hse06_ev": 3.77, "gap_in_r2scan_ev": 2.73, "levels": [{"charges": "+3/+2", "above_valence_edge_in_hse06_ev": 1.11, "below_conduction_edge_in_hse06_ev": 2.66, "above_valence_edge_in_r2scan_ev": 0.32, "notes_on_hse06": ["Here a carrier lies mainly on the film's atoms beyond the defect's first neighbours at charge +3, in a trap that the film has anyway or that the defect made."]}, {"charges": "+2/+1", "above_valence_edge_in_hse06_ev": 2.88, "below_conduction_edge_in_hse06_ev": 0.89, "above_valence_edge_in_r2scan_ev": 1.89}, {"charges": "+1/0", "above_valence_edge_in_hse06_ev": 3.38, "below_conduction_edge_in_hse06_ev": 0.39, "above_valence_edge_in_r2scan_ev": 2.67, "notes_on_hse06": ["Here a carrier lies mainly on the film's atoms beyond the defect's first neighbours at charge 0, in a trap that the film has anyway or that the defect made."]}, {"charges": "0/−1", "above_valence_edge_in_hse06_ev": 3.44, "below_conduction_edge_in_hse06_ev": 0.32, "above_valence_edge_in_r2scan_ev": 2.67, "notes_on_hse06": ["Here a carrier lies mainly on the film's atoms beyond the defect's first neighbours at charge 0 and −1, in a trap that the film has anyway or that the defect made."]}], "vertical_levels": [{"from_charge": "+2", "to_charge": "+1", "above_valence_edge_in_hse06_ev": 3.62, "below_conduction_edge_in_hse06_ev": 0.14}, {"from_charge": "+1", "to_charge": "+2", "above_valence_edge_in_hse06_ev": 1.86, "below_conduction_edge_in_hse06_ev": 1.91}], "states_in_hse06": [{"charge": "+3", "unpaired_electrons": 2, "carriers": "some trapped elsewhere in the film", "lowest_of_the_charges_tried_at_fermi_levels": "below 1.11 eV", "formation_energy_in_r2scan_ev": -4.87, "correction_included_in_hse06_ev": 0.51, "bonds_of_the_added_Cu": "O at 1.91, O at 1.91, O at 1.93, O at 1.96 Å", "atoms_with_most_spin": [{"atom": "O1", "spin": 0.89, "from_the_added_atom_angstrom": 7.7, "bonds": "W at 1.93 Å"}, {"atom": "Cu109", "spin": 0.8}, {"atom": "O64", "spin": 0.12, "from_the_added_atom_angstrom": 8.5, "bonds": "W at 1.89, W at 1.89 Å"}], "other_minima": [{"uncorrected_energy_over_this_in_hse06_ev": 1.38, "unpaired_electrons": 0, "carriers": "on or beside the defect"}], "unpaired_electrons_tried_in_either_method": [0, 2], "starts": {"HSE06": 3, "r²SCAN": 40}, "largest_force_ev_per_angstrom": 0.014, "relaxed_positions_of_atoms_that_moved_over_0.15_angstrom": {"O1": [2.17, 5.21, 4.46], "O2": [4.36, 10.6, 3.01], "O3": [9.72, 9.55, 1.9], "O5": [-0.3, 6.37, 6.76], "O7": [3.15, 13.5, 7.74], "O8": [0.7, 7.96, 2.86], "O9": [6.95, 10.35, 2.37], "O10": [9.84, 11.98, 12.26], "O13": [4.92, 10.83, 0.46], "O14": [7.35, 4.57, 1.32], "O15": [9.46, 3.3, 2.2], "O16": [4.6, 1.37, 5.62], "O17": [1.64, 8.64, 7.66], "O18": [1.3, 0.55, 7.09], "O19": [4.16, 3.75, 4.37], "O21": [12.16, 0.68, 12.8], "O23": [7.98, 6.35, 3.47], "O26": [12.0, 1.39, 8.14], "O27": [1.81, 10.98, 3.81], "O29": [3.66, 9.18, 5.92], "O30": [6.58, 2.15, 0.08], "O31": [-1.19, 9.35, 7.7], "O32": [0.16, 3.76, 6.13], "O33": [1.78, 0.42, 9.82], "O34": [12.1, 7.95, 13.15], "O35": [10.91, 7.27, 2.51], "O36": [5.6, 8.47, 3.87], "O38": [1.98, 2.25, 5.1], "O40": [9.85, 8.98, 12.38], "O43": [6.67, 0.08, 6.83], "O44": [8.77, 3.64, -0.73], "O45": [3.15, 0.31, 3.69], "O46": [8.17, 9.89, 4.61], "O47": [7.63, 7.69, 6.31], "O48": [11.56, 10.83, 6.26], "O49": [11.05, 1.05, 2.39], "O52": [2.72, 11.99, 1.44], "O53": [9.89, 0.87, 10.05], "O54": [12.19, 0.54, 5.54], "O55": [2.27, 6.1, 1.16], "O56": [5.4, 5.74, 2.88], "O57": [4.05, 12.27, 4.97], "O59": [10.33, 4.27, 6.49], "O61": [4.65, 6.14, 5.7], "O62": [10.05, 11.48, 3.69], "O63": [8.52, 14.54, 7.2], "O64": [3.09, 7.11, 3.56], "O65": [6.35, 7.81, 1.42], "O67": [11.82, 5.83, 4.62], "O68": [-0.28, 11.88, 8.31], "O69": [11.57, 3.29, 4.26], "O70": [9.25, 1.62, 4.56], "O71": [12.63, 6.76, 9.65], "O72": [7.15, 1.91, 2.46], "O73": [10.23, 7.88, 5.13], "O74": [8.07, -0.89, 4.49], "O75": [8.68, 6.94, 0.97], "O77": [10.03, 12.2, 8.07], "O79": [9.59, 1.13, 13.59], "O80": [9.35, 9.7, 7.31], "O81": [12.26, 10.28, 11.93], "W82": [10.58, 0.05, 0.63], "W83": [8.82, 8.77, 5.84], "W84": [10.09, 8.03, 1.15], "W85": [11.05, 10.58, 7.84], "W86": [4.04, 5.63, 4.23], "W87": [8.14, 2.9, 0.63], "W88": [10.53, 10.4, 11.61], "W89": [5.48, 9.21, 2.37], "W92": [9.75, 13.99, 8.32], "W94": [4.43, 12.83, 6.61], "W95": [8.22, 11.43, 3.25], "W97": [0.79, 9.65, 12.64], "W99": [11.87, 4.49, 5.88], "W100": [10.34, 2.32, 3.4], "W101": [3.58, 1.96, 4.36], "W103": [3.1, 11.9, 3.26], "W104": [0.41, 1.87, 6.26], "W106": [7.05, 6.19, 2.08], "W107": [3.05, 9.94, 7.29], "W108": [-0.02, 7.96, 7.7], "Cu109": [-4.61, 1.2, 5.39]}}, {"charge": "+2", "unpaired_electrons": 1, "carriers": "on or beside the defect", "lowest_of_the_charges_tried_at_fermi_levels": "above 1.11 eV and below 2.88 eV", "formation_energy_in_r2scan_ev": -4.54, "correction_included_in_hse06_ev": 0.41, "bonds_of_the_added_Cu": "O at 1.91, O at 1.92, O at 1.94, O at 1.97 Å", "atoms_with_most_spin": [{"atom": "Cu109", "spin": 0.8}], "unpaired_electrons_tried_in_either_method": [1], "starts": {"HSE06": 1, "r²SCAN": 23}, "largest_force_ev_per_angstrom": 0.035, "relaxed_positions_of_atoms_that_moved_over_0.15_angstrom": {"O2": [4.41, 10.51, 3.0], "O5": [-0.05, 6.38, 6.68], "O9": [6.99, 10.18, 2.3], "O10": [9.93, 12.16, 12.14], "O16": [4.46, 1.34, 5.61], "O18": [1.23, 0.51, 7.19], "O21": [12.18, 0.84, 12.86], "O23": [7.68, 6.14, 3.68], "O26": [11.91, 1.34, 8.24], "O27": [1.84, 10.87, 3.78], "O29": [3.67, 9.2, 5.95], "O31": [-1.21, 9.32, 7.68], "O33": [1.83, 0.34, 9.89], "O36": [5.65, 8.44, 3.98], "O38": [1.77, 1.95, 5.02], "O40": [9.9, 9.22, 12.5], "O43": [6.62, 0.09, 6.72], "O46": [8.23, 9.88, 4.58], "O47": [7.63, 7.7, 6.3], "O48": [11.58, 10.85, 6.3], "O49": [11.01, 1.07, 2.42], "O53": [9.72, 0.82, 10.04], "O57": [4.05, 12.22, 4.93], "O60": [8.49, 12.35, 1.69], "O63": [8.47, 14.42, 7.15], "O65": [6.25, 7.5, 1.59], "O68": [-0.27, 11.83, 8.35], "O70": [9.29, 1.64, 4.61], "O71": [12.65, 6.71, 9.58], "O72": [7.15, 1.82, 2.52], "O73": [10.25, 7.88, 5.15], "O74": [8.12, -0.97, 4.34], "O75": [8.82, 7.15, 0.93], "O77": [10.02, 12.16, 8.13], "O79": [9.59, 1.2, 13.62], "O80": [9.35, 9.71, 7.31], "O81": [12.33, 10.37, 11.88], "W82": [10.61, 0.14, 0.62], "W83": [8.84, 8.77, 5.83], "W85": [11.06, 10.54, 7.86], "W88": [10.6, 10.53, 11.6], "W92": [9.67, 13.93, 8.33], "W94": [4.38, 12.83, 6.57], "W95": [8.3, 11.35, 3.11], "W103": [3.12, 11.81, 3.23], "W108": [0.02, 7.96, 7.65], "Cu109": [-4.59, 1.1, 5.3]}}, {"charge": "+1", "unpaired_electrons": 0, "carriers": "on or beside the defect", "lowest_of_the_charges_tried_at_fermi_levels": "above 2.88 eV and below 3.38 eV", "formation_energy_in_r2scan_ev": -2.65, "correction_included_in_hse06_ev": 0.15, "bonds_of_the_added_Cu": "O at 1.97, O at 1.98, O at 2.12, O at 2.21 Å", "other_minima": [{"uncorrected_energy_over_this_in_hse06_ev": 0.25, "unpaired_electrons": 0}], "unpaired_electrons_tried_in_either_method": [0, 2], "starts": {"HSE06": 2, "r²SCAN": 25}, "largest_force_ev_per_angstrom": 0.017, "relaxed_positions_of_atoms_that_moved_over_0.15_angstrom": {"O5": [-0.03, 6.38, 6.69], "O10": [9.96, 12.15, 12.16], "O18": [1.2, 0.51, 7.16], "O21": [12.17, 0.86, 12.91], "O23": [7.72, 6.06, 3.64], "O26": [11.87, 1.32, 8.24], "O36": [5.68, 8.37, 3.98], "O40": [9.91, 9.2, 12.52], "O43": [6.44, 0.26, 6.91], "O46": [8.28, 9.79, 4.56], "O49": [10.92, 1.04, 2.46], "O53": [9.66, 0.75, 10.06], "O60": [8.52, 12.29, 1.67], "O61": [3.75, 5.96, 6.05], "O63": [8.44, 14.36, 7.2], "O65": [6.24, 7.44, 1.58], "O70": [9.23, 1.87, 4.57], "O71": [12.71, 6.7, 9.59], "O74": [8.13, -1.1, 4.31], "O75": [8.85, 7.13, 0.92], "O81": [12.35, 10.35, 11.89], "W82": [10.6, 0.12, 0.66], "W88": [10.62, 10.51, 11.61], "W92": [9.62, 13.87, 8.36], "Cu109": [-4.57, 0.96, 5.27]}}, {"charge": "0", "unpaired_electrons": 1, "carriers": "some trapped elsewhere in the film", "lowest_of_the_charges_tried_at_fermi_levels": "above 3.38 eV and below 3.44 eV", "formation_energy_in_r2scan_ev": 0.02, "bonds_of_the_added_Cu": "O at 1.97, O at 1.98, O at 2.12, O at 2.22 Å", "atoms_with_most_spin": [{"atom": "W97", "spin": 0.6, "from_the_added_atom_angstrom": 9.1, "bonds": "O at 1.83, O at 1.88, O at 1.90, O at 1.93, O at 2.09, O at 2.10 Å"}], "other_minima": [{"uncorrected_energy_over_this_in_hse06_ev": 0.24, "unpaired_electrons": 1}], "unpaired_electrons_tried_in_either_method": [1], "starts": {"HSE06": 3, "r²SCAN": 28}, "largest_force_ev_per_angstrom": 0.04, "relaxed_positions_of_atoms_that_moved_over_0.15_angstrom": {"O5": [-0.02, 6.37, 6.69], "O10": [9.96, 12.19, 12.15], "O18": [1.16, 0.5, 7.19], "O19": [3.5, 3.66, 4.27], "O21": [12.19, 0.87, 12.94], "O23": [7.7, 6.01, 3.68], "O26": [11.86, 1.36, 8.24], "O33": [1.67, 0.34, 9.94], "O34": [12.05, 7.98, 13.15], "O35": [10.91, 7.4, 2.64], "O36": [5.68, 8.35, 4.01], "O40": [9.81, 9.27, 12.55], "O43": [6.42, 0.31, 6.91], "O46": [8.28, 9.79, 4.56], "O47": [7.66, 7.61, 6.29], "O48": [11.52, 10.83, 6.31], "O49": [10.9, 1.04, 2.48], "O53": [9.65, 0.82, 10.06], "O59": [10.64, 4.32, 6.48], "O60": [8.51, 12.3, 1.66], "O63": [8.44, 14.35, 7.18], "O65": [6.29, 7.42, 1.62], "O67": [11.86, 5.88, 4.6], "O68": [-0.3, 11.78, 8.36], "O70": [9.2, 1.88, 4.58], "O71": [12.7, 6.72, 9.56], "O73": [10.3, 7.87, 5.23], "O74": [8.12, -1.12, 4.3], "O75": [8.9, 7.11, 0.87], "O77": [10.0, 12.12, 8.18], "O79": [9.57, 1.18, 13.61], "O80": [9.3, 9.67, 7.35], "O81": [12.3, 10.35, 11.89], "W82": [10.62, 0.13, 0.67], "W83": [8.85, 8.72, 5.85], "W85": [11.01, 10.52, 7.88], "W88": [10.57, 10.53, 11.62], "W92": [9.62, 13.91, 8.36], "Cu109": [-4.58, 0.94, 5.25]}}, {"charge": "−1", "unpaired_electrons": 2, "carriers": "some trapped elsewhere in the film", "lowest_of_the_charges_tried_at_fermi_levels": "above 3.44 eV", "formation_energy_in_r2scan_ev": 2.69, "correction_included_in_hse06_ev": -0.14, "bonds_of_the_added_Cu": "O at 1.93, O at 1.95, O at 2.13, O at 2.35 Å", "atoms_with_most_spin": [{"atom": "W82", "spin": 0.59, "from_the_added_atom_angstrom": 5.5, "bonds": "O at 1.68, O at 1.95, O at 1.97, O at 2.01, O at 2.04, O at 2.24 Å"}, {"atom": "W97", "spin": 0.59, "from_the_added_atom_angstrom": 9.0, "bonds": "O at 1.82, O at 1.89, O at 1.92, O at 1.93, O at 2.08, O at 2.08 Å"}, {"atom": "W87", "spin": 0.14, "from_the_added_atom_angstrom": 5.6, "bonds": "O at 1.68, O at 1.84, O at 1.88, O at 2.05, O at 2.06, O at 2.29 Å"}, {"atom": "W91", "spin": 0.12, "from_the_added_atom_angstrom": 8.8, "bonds": "O at 1.69, O at 1.85, O at 1.86, O at 1.92, O at 1.94 Å"}], "other_minima": [{"uncorrected_energy_over_this_in_hse06_ev": 0.41, "unpaired_electrons": 0}], "unpaired_electrons_tried_in_either_method": [0, 2], "starts": {"HSE06": 5, "r²SCAN": 37}, "largest_force_ev_per_angstrom": 0.022, "relaxed_positions_of_atoms_that_moved_over_0.15_angstrom": {"O4": [11.14, 12.19, 1.28], "O10": [10.02, 12.1, 12.11], "O18": [1.17, 0.51, 7.19], "O19": [3.52, 3.65, 4.37], "O21": [12.15, 0.92, 12.87], "O23": [7.71, 5.96, 3.69], "O24": [12.8, 12.21, 3.44], "O26": [11.85, 1.34, 8.23], "O33": [1.67, 0.32, 9.94], "O34": [12.08, 7.92, 13.16], "O35": [10.92, 7.38, 2.65], "O36": [5.71, 8.34, 4.04], "O40": [9.84, 9.22, 12.55], "O46": [8.3, 9.77, 4.56], "O48": [11.5, 10.82, 6.31], "O49": [10.88, 1.05, 2.46], "O51": [3.96, 8.5, 1.6], "O53": [9.61, 0.83, 10.02], "O55": [2.38, 6.1, 1.15], "O60": [8.55, 12.27, 1.63], "O62": [10.13, 11.59, 3.68], "O63": [8.46, 14.3, 7.13], "O65": [6.28, 7.41, 1.64], "O67": [11.88, 5.88, 4.58], "O68": [-0.29, 11.77, 8.35], "O70": [9.2, 1.89, 4.56], "O71": [12.72, 6.7, 9.52], "O73": [10.32, 7.85, 5.24], "O74": [8.17, -1.15, 4.27], "O75": [8.91, 7.08, 0.87], "O77": [10.0, 12.09, 8.2], "O78": [1.51, 8.61, 0.46], "O80": [9.3, 9.65, 7.35], "O81": [12.35, 10.29, 11.9], "W82": [10.61, 0.16, 0.65], "W83": [8.87, 8.7, 5.85], "W84": [10.17, 8.16, 1.2], "W85": [11.01, 10.49, 7.89], "W88": [10.61, 10.47, 11.61], "W89": [5.57, 9.02, 2.52], "W92": [9.62, 13.88, 8.35], "W95": [8.39, 11.23, 3.03], "W105": [11.69, 11.19, 2.71], "W106": [6.5, 5.8, 2.52], "Cu109": [-4.48, 0.87, 5.21]}}]}